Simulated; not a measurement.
{"formula": "Tl2MnCl4", "space_group": "P2_1/m", "property": "band gap", "method": {"name": "HSE06, without phonons or spin–orbit coupling, but for the values that name the coupling", "program": "dft", "known_error": "In our tests on 44 magnetic insulators of 3d metals, HSE06 missed the measured gap, mostly an edge of absorption, by 0.7 eV on average, and was usually too wide."}, "notes": ["HSE06's band edges were sought on its k-mesh, at points where the ground state's bands lie at or near their edges, and where its own levels pointed to a narrower gap. So a place that symmetry doesn't fix is usually taken from those bands, and is only rough.", "Excitations within a partly filled d shell can absorb light far below this gap.", "That is with the moments along c, and is only an estimate, since a magnet's band edges may be other states in the two methods.", "Coordinates of k are in the reciprocal axes of the conventional cell.", "The remaining notes are on the crystal's structure and ground state.", "r²SCAN+U+rVV10 can choose the wrong magnetic order, or give one to a crystal that really has none."], "values": {"band_gap_eV": 4.34, "gap_type": "indirect", "valence_top_at": "zone-boundary point k = (0, 0.5, 0.5)", "conduction_bottom_at": "near k = (0.5, 0.33, 0)", "least_direct_gap_eV": 4.46, "least_direct_gap_at": "near k = (0.5, 0.28, 0)", "band_gap_with_spin_orbit_eV": 4.04, "sizes_of_the_largest_moments_within_atomic_spheres_μB": {"Mn": 4.29}}, "structure": {"cell": {"a": 6.719, "b": 6.985, "c": 9.163, "beta": 110.58}, "sites": [["Tl", "2e", 0.1851, 0.25, 0.0301], ["Tl", "2e", 0.3015, 0.25, 0.5826], ["Mn", "2e", 0.7915, 0.25, 0.2181], ["Cl", "2e", 0.5578, 0.25, 0.3554], ["Cl", "2e", 0.6163, 0.25, 0.9444], ["Cl", "4f", -0.0292, 0.4904, 0.7132]], "relaxed_in": "r²SCAN+U+rVV10 (U = 1.7 eV on Mn)", "starting_structure": "a calculated one from the Alexandria database"}, "ground_state": {"method": "r²SCAN+U+rVV10", "program": "dft", "energy_above_hull_meV_per_atom": 57, "band_gap_eV": 3.68, "band_gap_with_spin_orbit_eV": 3.38, "magnetic_order": "antiferromagnetic"}, "notes_on_the_results": {"notes": ["The gap with spin–orbit coupling is HSE06's, less the 0.30 eV that the coupling takes from the gap in r²SCAN+U+rVV10 on this structure."]}, "run_times": {"this_property": ["HSE06 single point with band energies (14 atoms, 18 k-points, bands at 9 k-points, spin-polarised): 28 s on 16 vCPUs (AMD EPYC)."]}}